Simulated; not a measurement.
{"material": "amorphous SiO₂/largely crystalline HfO₂ with an oxide layer of 50% Ga and 50% Sr", "family": "dipole layers between amorphous silica and largely crystalline hafnia", "design": {"dopant": "Sr", "codopant": "Ga", "share": 50}, "added_cations_1e14_per_cm2": {"Ga": 3.63, "Sr": 3.63}, "method": "Learned potentials made this structure. NEP89 quenched the two films, and PET-MAD relaxed them, and then, with every mass set to 25 u, melted the middle of the stack at 5000 K, held it at 3200 K for 4.5 ps, cooled it to 1400 K in 9 ps and then to 100 K, and relaxed it. r²SCAN at 500 eV (PAW, Γ point, dipole correction) then relaxed it for up to 12 steps, towards 0.12 eV/Å. Atoms tagged 0 stayed where the potentials put them, and those tagged 2 moved as one body. The undoped stacks' and crystalline oxides' values were calculated beforehand in the DFT code, with the same PAW files. A threshold shift is the vacuum step of a blank, which is the same stack with a layer of HfO₂, less this stack's.", "check_against_measurements": "This method missed its check: for six elements, differences between mean shifts were 0.32 V off, where 0.25 was allowed and predicting no change gives 0.44. That supports a large change's direction, and not its size. The other quantities are unchecked. No measured shift was compared for Ga. Measured with Sr alone, in other stacks: the most negative of five caps of unknown dose (Kirsch et al., Applied Physics Letters, 2008), whose shifts were 0.25 to 0.6 V in size (Sivasubramani et al., VLSI Symposium 2007).", "limits": "There is no silicon channel, gate metal or fixed charge, and the layer was put at the interface by hand. The potentials have no explicit long-range electrostatics. PET-MAD's energies favour large dipoles more than r²SCAN's do, so it probably exaggerates differences between layers. The slab's free faces can set its gap. The melt's height is fixed by an assumed volume for each oxide, which the added thickness mostly repeats.", "note": "This is one small glass. Its step scatters from glass to glass by 0.6 to 1.2 V, depending on the layer, so only the mean of many is a prediction. A state's shares are as the DFT code divides it among the atoms, and another division would give other shares.", "zero_of_the_shifts": "The blank only adds HfO₂ to HfO₂, which should shift nothing, yet its vacuum step lies 0.26 ± 0.05 V from that of the stack with no layer, for an unknown cause. So the zero of these shifts is unsure by about that much, and those from the blank were mostly more negative than the measured ones.", "threshold_shift_of_all_cells_V": {"mean": -0.615, "standard_error": 0.08, "cells": 128, "mean_from_the_stack_with_no_layer": -0.35}, "r2SCAN": {"vacuum_step_hafnia_less_silica_eV": -0.976, "slab_gap_eV": 4.094, "highest_filled_state_shares": {"O": 0.95, "Si": 0.0, "Hf": 0.04, "Ga": 0.0, "Sr": 0.0}, "lowest_empty_state_shares": {"O": 0.5, "Si": 0.01, "Hf": 0.4, "Ga": 0.05, "Sr": 0.04}, "threshold_shift_V": -1.41, "largest_force_left_eV_per_angstrom": 0.214, "dopants": {"Ga": {"effective_coordination_number": 4.13, "oxygen_bond_angstrom": 1.852, "share_of_its_oxygens_on_Si": 0.41, "share_of_its_oxygens_on_Hf": 0.65}, "Sr": {"effective_coordination_number": 5.86, "oxygen_bond_angstrom": 2.591, "share_of_its_oxygens_on_Si": 0.32, "share_of_its_oxygens_on_Hf": 0.8}}, "Si_O_Si_bridges": 43, "oxygens_on_one_Si": 10, "O_O_bonds": 0}, "structure_from_the_learned_potentials": {"cell_angstrom": [10.5, 10.5, 29.0], "elements": "O Si Si Si O O O Si O O O Si Si O Si O Si Si Si O Si O O Si O O O Si Si O O O O O Si O O Si O O Si O O O O Si O O Si O O O O Si O Si O O O Si Si O O Si O O O O O O O O Hf O O Hf O O O O Hf O O Hf Hf O Hf O O O Hf O Hf O O O O O Hf O Hf O O O Hf O O Hf O O Hf Hf O O Hf O O O O Hf Hf O O O O Hf O Hf O O Hf O O O Hf O O O Hf O Hf O O Hf O O Ga Ga Ga O O Sr Ga Sr O Sr O O O O O Sr", "tags": "111000111110010001101110010110011100010110000011001010110000011100100001212122111212211222111112212121112212111121222211221111222212112222221121111111111111111111", "positions_angstrom": [[3.382, 4.156, 12.326], [4.335, 4.814, 11.248], [6.743, 6.961, 9.139], [1.159, 3.825, 6.025], [6.919, 7.622, 6.041], [6.469, 1.469, 6.262], [10.35, 4.117, 9.963], [9.93, 4.099, 11.522], [2.538, 6.67, 13.656], [7.706, 0.869, 11.303], [7.098, 6.673, 14.457], [8.874, 3.632, 6.351], [10.361, 4.846, 8.526], [4.579, 9.082, 10.847], [3.841, 4.795, 5.829], [1.033, 4.197, 7.612], [7.846, 0.888, 6.94], [7.129, 1.368, 9.864], [4.35, 10.451, 10.047], [4.77, 3.497, 5.43], [7.253, 4.444, 10.626], [10.009, 0.804, 10.343], [3.108, 1.621, 15.62], [8.081, 8.376, 6.925], [1.217, 0.791, 8.262], [8.462, 4.806, 11.677], [1.856, 8.238, 7.443], [2.109, 8.212, 13.811], [0.566, 10.422, 9.501], [8.982, 2.022, 6.644], [10.392, 9.069, 8.894], [5.919, 4.563, 11.522], [6.454, 7.445, 10.659], [5.306, 7.938, 13.052], [2.26, 1.358, 7.159], [3.602, 4.779, 7.428], [3.718, 9.927, 8.652], [9.259, 1.084, 11.762], [2.317, 4.683, 5.237], [7.403, 2.975, 9.964], [2.319, 0.147, 11.956], [7.567, 8.204, 8.484], [1.594, 2.268, 6.01], [10.159, 4.002, 5.399], [4.715, 6.122, 5.507], [6.066, 3.047, 6.313], [4.122, 6.439, 11.166], [5.595, 0.92, 9.76], [0.318, 7.854, 7.918], [0.245, 6.421, 8.692], [1.516, 9.923, 10.726], [8.157, 9.908, 6.384], [1.593, 1.281, 12.849], [4.162, 3.597, 8.371], [0.386, 5.01, 12.434], [5.087, 7.716, 11.476], [7.372, 3.883, 5.789], [3.384, 2.216, 7.972], [7.768, 0.681, 8.525], [3.17, 9.232, 7.276], [5.41, 7.195, 6.517], [4.005, 4.056, 9.866], [7.411, 5.52, 9.433], [5.94, 7.82, 14.534], [5.585, 6.609, 8.032], [2.811, 0.039, 6.383], [3.507, 0.852, 11.109], [9.612, 7.793, 6.797], [8.996, 4.578, 7.673], [4.389, 8.449, 6.585], [5.712, 3.369, 7.885], [2.493, 8.497, 15.372], [4.173, 10.477, 23.335], [0.86, 7.314, 17.749], [5.645, 10.478, 21.95], [0.65, 0.086, 19.414], [2.88, 8.735, 23.707], [8.166, 6.976, 21.755], [4.248, 2.876, 19.48], [6.878, 8.78, 20.104], [1.298, 2.109, 14.659], [8.169, 3.477, 21.757], [8.159, 3.346, 18.25], [4.173, 3.478, 23.337], [6.757, 5.23, 22.241], [0.989, 0.185, 15.367], [9.467, 4.034, 16.75], [5.64, 6.979, 21.947], [0.074, 1.727, 23.758], [0.074, 8.729, 23.76], [2.83, 10.211, 16.369], [9.592, 5.995, 16.33], [9.339, 3.433, 19.839], [0.275, 3.561, 18.44], [1.678, 5.273, 20.099], [2.92, 10.479, 21.749], [5.321, 8.726, 23.763], [1.27, 8.78, 20.142], [9.425, 3.477, 23.338], [7.756, 3.984, 15.663], [1.507, 5.232, 22.236], [1.649, 1.771, 20.125], [7.037, 10.414, 17.749], [2.839, 3.936, 17.463], [1.51, 1.73, 22.234], [0.389, 6.981, 21.945], [2.116, 0.187, 18.1], [6.76, 1.728, 22.243], [1.715, 4.08, 14.752], [6.767, 1.615, 20.018], [6.226, 5.282, 15.842], [7.631, 6.876, 19.614], [5.645, 3.479, 21.95], [6.768, 5.107, 20.139], [1.509, 8.73, 22.233], [0.394, 10.479, 21.944], [0.072, 5.229, 23.76], [5.318, 5.229, 23.763], [9.39, 5.529, 19.709], [2.346, 3.516, 19.339], [9.423, 6.978, 23.337], [8.171, 10.472, 21.757], [4.656, 4.339, 15.211], [2.784, 9.418, 12.941], [9.301, 7.954, 19.347], [7.988, 0.016, 19.475], [2.918, 3.48, 21.753], [9.428, 10.476, 23.336], [8.132, 5.23, 23.711], [8.134, 1.73, 23.712], [9.459, 7.944, 17.183], [2.878, 5.234, 23.707], [4.433, 9.52, 17.397], [5.783, 5.097, 17.74], [6.759, 8.728, 22.24], [2.914, 6.988, 21.751], [0.393, 3.48, 21.945], [2.882, 1.731, 23.706], [4.17, 6.98, 23.336], [5.322, 1.728, 23.763], [0.534, 6.91, 19.633], [0.507, 8.298, 13.533], [8.132, 8.728, 23.713], [6.038, 3.46, 18.86], [6.336, 9.274, 15.159], [9.69, 10.042, 18.162], [4.062, 3.058, 16.389], [10.253, 9.767, 14.372], [2.072, 4.967, 13.203], [5.046, 7.119, 15.719], [9.535, 1.38, 19.936], [4.364, 0.375, 19.58], [6.144, 8.953, 17.012], [7.44, 1.358, 15.807], [9.713, 2.617, 12.126], [2.807, 6.108, 16.221], [9.18, 8.837, 15.483], [7.385, 7.556, 17.609], [5.594, 2.368, 17.152], [10.058, 2.536, 15.607], [9.38, 0.265, 13.138], [9.337, 6.473, 13.851]]}, "structure_after_r2SCAN": {"cell_angstrom": [10.5, 10.5, 29.0], "elements": "O Si Si Si O O O Si O O O Si Si O Si O Si Si Si O Si O O Si O O O Si Si O O O O O Si O O Si O O Si O O O O Si O O Si O O O O Si O Si O O O Si Si O O Si O O O O O O O O Hf O O Hf O O O O Hf O O Hf Hf O Hf O O O Hf O Hf O O O O O Hf O Hf O O O Hf O O Hf O O Hf Hf O O Hf O O O O Hf Hf O O O O Hf O Hf O O Hf O O O Hf O O O Hf O Hf O O Hf O O Ga Ga Ga O O Sr Ga Sr O Sr O O O O O Sr", "tags": "111000111110010001101110010110011100010110000011001010110000011100100001212122111212211222111112212121112212111121222211221111222212112222221121111111111111111111", "positions_angstrom": [[3.467, 4.113, 12.369], [4.329, 4.787, 11.233], [6.751, 6.952, 9.129], [1.159, 3.825, 6.025], [6.919, 7.622, 6.041], [6.469, 1.469, 6.262], [10.342, 4.08, 9.944], [9.926, 4.025, 11.504], [2.487, 6.574, 13.6], [7.682, 0.826, 11.264], [6.959, 6.501, 14.413], [8.874, 3.632, 6.351], [10.361, 4.846, 8.526], [4.553, 9.046, 10.83], [3.841, 4.795, 5.829], [1.033, 4.197, 7.612], [7.846, 0.888, 6.94], [7.103, 1.358, 9.849], [4.336, 10.431, 10.059], [4.77, 3.497, 5.43], [7.259, 4.437, 10.597], [10.003, 0.789, 10.322], [2.851, 1.52, 15.664], [8.081, 8.376, 6.925], [1.217, 0.791, 8.262], [8.466, 4.754, 11.662], [1.856, 8.238, 7.443], [1.982, 8.091, 13.738], [0.568, 10.416, 9.494], [8.982, 2.022, 6.644], [10.392, 9.069, 8.894], [5.923, 4.594, 11.471], [6.418, 7.413, 10.64], [5.194, 7.797, 13.002], [2.26, 1.358, 7.159], [3.602, 4.779, 7.428], [3.718, 9.927, 8.652], [9.23, 1.019, 11.735], [2.317, 4.683, 5.237], [7.381, 2.964, 9.949], [2.289, 0.081, 11.959], [7.567, 8.204, 8.484], [1.594, 2.268, 6.01], [10.159, 4.002, 5.399], [4.715, 6.122, 5.507], [6.066, 3.047, 6.313], [4.055, 6.394, 11.06], [5.569, 0.911, 9.754], [0.318, 7.854, 7.918], [0.245, 6.421, 8.692], [1.519, 9.885, 10.697], [8.157, 9.908, 6.384], [1.536, 1.219, 12.811], [4.162, 3.597, 8.371], [0.396, 4.903, 12.42], [5.022, 7.652, 11.419], [7.372, 3.883, 5.789], [3.384, 2.216, 7.972], [7.768, 0.681, 8.525], [3.17, 9.232, 7.276], [5.41, 7.195, 6.517], [3.982, 3.999, 9.874], [7.453, 5.528, 9.421], [5.855, 7.7, 14.463], [5.585, 6.609, 8.032], [2.811, 0.039, 6.383], [3.506, 0.797, 11.154], [9.612, 7.793, 6.797], [8.996, 4.578, 7.673], [4.389, 8.449, 6.585], [5.712, 3.369, 7.885], [2.216, 8.345, 15.336], [3.838, 9.932, 23.285], [0.54, 6.864, 17.722], [5.31, 9.933, 21.9], [0.338, -0.421, 19.405], [2.545, 8.189, 23.658], [7.83, 6.431, 21.706], [3.939, 2.37, 19.382], [6.503, 8.22, 20.003], [1.11, 2.011, 14.613], [7.833, 2.932, 21.707], [7.861, 2.694, 18.216], [3.838, 2.932, 23.288], [6.422, 4.685, 22.192], [0.759, 0.081, 15.288], [9.145, 3.758, 16.828], [5.305, 6.433, 21.898], [-0.261, 1.182, 23.708], [-0.262, 8.184, 23.711], [2.551, 10.061, 16.319], [9.231, 5.673, 16.262], [9.051, 2.834, 19.799], [0.013, 2.972, 18.434], [1.25, 4.75, 20.076], [2.584, 9.933, 21.7], [4.986, 8.181, 23.714], [0.883, 8.247, 20.093], [9.09, 2.932, 23.289], [7.456, 3.691, 15.717], [1.171, 4.687, 22.186], [1.347, 1.252, 20.09], [6.72, 10.069, 17.729], [2.602, 3.8, 17.545], [1.175, 1.184, 22.185], [0.054, 6.436, 21.896], [1.766, -0.275, 18.056], [6.425, 1.182, 22.194], [1.713, 3.936, 14.72], [6.424, 1.13, 19.98], [6.208, 5.232, 15.966], [7.174, 6.251, 19.339], [5.31, 2.933, 21.901], [6.432, 4.513, 20.184], [1.174, 8.185, 22.184], [0.059, 9.934, 21.895], [-0.264, 4.684, 23.711], [4.983, 4.684, 23.714], [8.963, 4.948, 19.342], [2.025, 3.051, 19.31], [9.088, 6.433, 23.288], [7.836, 9.926, 21.708], [4.496, 4.423, 15.481], [2.709, 9.338, 12.955], [8.874, 7.388, 19.245], [7.647, -0.549, 19.437], [2.582, 2.935, 21.704], [9.093, 9.93, 23.287], [7.796, 4.685, 23.662], [7.799, 1.185, 23.663], [9.178, 7.617, 17.115], [2.542, 4.689, 23.657], [4.16, 9.357, 17.252], [6.067, 4.979, 17.935], [6.423, 8.183, 22.191], [2.578, 6.442, 21.702], [0.057, 2.935, 21.896], [2.546, 1.186, 23.657], [3.835, 6.435, 23.286], [4.986, 1.182, 23.714], [0.102, 6.392, 19.565], [0.406, 8.166, 13.36], [7.796, 8.182, 23.664], [5.791, 2.957, 18.917], [6.264, 9.158, 15.056], [9.369, 9.534, 18.151], [3.79, 2.986, 16.385], [10.11, 9.564, 14.293], [2.078, 4.847, 13.193], [4.936, 7.11, 15.714], [9.199, 0.821, 19.932], [4.02, -0.123, 19.576], [5.829, 8.667, 16.862], [7.111, 1.132, 15.88], [9.682, 2.551, 12.118], [2.614, 5.999, 16.245], [9.138, 8.486, 15.364], [7.104, 7.248, 17.36], [5.323, 2.25, 17.086], [9.904, 2.505, 15.543], [9.341, 0.161, 13.075], [9.238, 6.306, 13.809]]}, "run_times": ["melt and quench of 2 cells with the learned potential PET-MAD, 64 runs (162 atoms): 2,303 to 5,479 s each on 4 vCPUs (AMD EPYC, Intel Xeon).", "r²SCAN relaxation, 128 runs (162 atoms): 106 to 926 s each on 16 vCPUs (AMD EPYC, Intel Xeon).", "HSE06 single point, 4 runs (162 atoms): 407 to 569 s each on 16 vCPUs (AMD EPYC)."]}